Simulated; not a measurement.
{"formula": "Sr4Ga(CN2)N3", "space_group": "P2_1/c", "property": "refractive index and optical absorption", "method": {"name": "r²SCAN by independent particles, moved to HSE06's gap, without excitons, local fields, phonons or spin–orbit coupling", "program": "dft", "known_error": "In our tests on 54 crystals with direct gaps over 1.2 eV, it missed the refractive index measured below the gap by 3% on average, while Abbe numbers were about a quarter too high, and absorption near the edge was often only half the measured."}, "notes": ["Local fields, which are strong in a molecule or a molecular ion, would lower the index most along its bonds, and can halve the birefringence.", "The onsets share the error of HSE06's gap. In our tests on 150 semiconductors to which it gave 1 to 4 eV, HSE06 missed the measured gap by 0.3 eV on average, and was up to about 1 eV too narrow in ionic ones.", "The remaining notes are on the crystal's structure and ground state.", "The gap in r²SCAN is typically 20 to 30% too narrow, by our tests."], "structure": {"cell": {"a": 13.493, "b": 7.43, "c": 7.439, "beta": 97.99}, "sites": [["Sr", "4e", 0.0189, 0.2487, 0.4943], ["Sr", "4e", 0.1799, 0.5286, 0.7834], ["Sr", "4e", 0.3293, 0.1562, 0.6666], ["Sr", "4e", 0.3541, 0.6795, 0.5156], ["Ga", "4e", 0.1445, 0.5165, 0.2911], ["C", "4e", 0.4536, 0.0527, 0.2956], ["N", "4e", 0.0039, 0.5052, 0.2568], ["N", "4e", 0.2186, 0.6538, 0.1414], ["N", "4e", 0.2226, 0.1406, 0.9571], ["N", "4e", 0.3773, 0.0048, 0.3564], ["N", "4e", 0.4757, 0.6055, 0.2775]], "relaxed_in": "r²SCAN", "starting_structure": "a measured one from the Crystallography Open Database"}, "values": {"refractive_index_at_long_wavelengths": 2.2, "electronic_permittivity": 4.83, "refractive_index_at_589_nm": 2.32, "refractive_index_at_589_nm_by_polarisation": {"at 20° from c": 2.25, "along b": 2.26, "at 12° from a": 2.45}, "birefringence_at_long_wavelengths": 0.181, "birefringence_at_589_nm": 0.197, "abbe_number": null, "onset_of_direct_absorption_at_1_per_μm_eV": 3.15, "onset_above_band_gap_eV": 0.58, "onset_of_direct_absorption_at_10_per_μm_eV": 3.57, "direct_absorption_at_589_nm_per_μm": 0, "efficiency_of_an_ideal_solar_cell_0.5_μm_thick_by_direct_absorption_percent": 5.2}, "ground_state": {"method": "r²SCAN", "program": "dft", "energy_above_hull_meV_per_atom": 0, "magnetic_order": "none"}, "notes_on_the_results": {"notes": ["Every transition is moved up by 0.66 eV, which makes the least direct gap 2.57 eV, as in HSE06. That is also its band gap.", "The transition across r²SCAN's least direct gap, at Γ, is weak: its Kane energy 2|p|²/m is 0.33 eV, as a mean over polarisations. That is summed over the 2 transitions within about 0.03 eV of the lowest. The first transition at that point whose mean Kane energy is 1 eV or more lies 0.65 eV higher.", "Direct absorption that is under 1 per μm, but can still matter in a thick piece, begins at the least direct gap of 2.57 eV.", "Some polarisation reaches 1 per μm at 3.12 eV, and at 3.22 eV all of them do, a spread of 0.10 eV. The first polarisation lies along b and the last at 30° from a, 90° apart.", "Up to 10 eV, the mean ε₂, smoothed, has peaks of 5.1 at 4.4 eV and 5.5 at 6.6 eV.", "The mean index rises by 0.1153 from 656 to 486 nm, for an Abbe number of 11.5, which doesn't count, since the crystal absorbs at or near those wavelengths.", "Sunlight (AM1.5G) offers 5.3 mA/cm² above the band gap of 2.57 eV, of which a film 500 nm thick on a mirror, with no reflection at its front, absorbs 2.5. With only the radiative loss of a perfect absorber with that gap, a film's efficiency would be 5.2%."]}, "run_times": {"this_property": ["HSE06 single point with band energies (44 atoms, 12 k-points, bands at 3 k-points): 45 s on 32 vCPUs (AMD EPYC).", "r²SCAN single point with independent-particle optics, 2 runs (44 atoms, 24 k-points): 31 s (1 k-point for the optics, 146 empty bands) and 15 min (229 empty bands) on 16 vCPUs (AMD EPYC).", "Together these used 4.6 vCPU-hours."]}}